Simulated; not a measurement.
{"formula": "Co2O3F", "space_group": "Cmcm", "property": "electric field gradients and quadrupole couplings", "method": {"name": "r²SCAN+U (U = 2.3 eV on Co)", "program": "dft", "known_error": "In our tests on 74 crystals, none a known magnet or with a U, 83 quadrupole couplings lay typically 10% from the measured ones, but small ones can be far off, and in four salts with nearly degenerate d orbitals Fe's Mössbauer splittings were mostly 1.6 to 3 times too large."}, "notes": ["The gradients are for atoms at rest. Vzz is the tensor's principal value of largest size. A coupling is the size of eQVzz/h, for the isotope's tabulated quadrupole moment Q (Stone, IAEA, INDC(NDS)-0833, 2021). A site's number counts its element's sites in the structure's order.", "The gradients are those of the magnetic state, whose order, uneven filling of the orbitals or slight distortion can give a site a gradient or an asymmetry that the structure's symmetry forbids. Where it makes a site's atoms differ, the largest is given. An NQR line leaves out the hyperfine field of that order, which would split it.", "The remaining notes are on the crystal's structure and ground state.", "r²SCAN+U can choose the wrong magnetic order, or give one to a crystal that really has none."], "caution": "Some of these results are doubtful; see the notes after them.", "structure": {"cell": {"a": 5.945, "b": 6.26, "c": 11.784}, "sites": [["Co", "4a", 0, 0, 0], ["Co", "4c", 0, 0.0047, 0.25], ["Co", "8f", 0, 0.473, 0.1241], ["O", "8e", 0.3057, 0, 0], ["O", "8f", 0, 0.1909, 0.1218], ["O", "8g", 0.197, 0.4774, 0.25], ["F", "8f", 0, 0.2243, 0.6286]], "relaxed_in": "r²SCAN+U (U = 2.3 eV on Co)", "starting_structure": "a calculated one from the Materials Project"}, "values": {"sites": {"Co1": {"Vzz_1e21_V_per_m2": -12.8, "asymmetry": 0.03, "Vzz_axis": "at 90° to its shortest bond (to O)", "isotope": "59Co", "quadrupole_coupling_size_MHz": 130, "highest_NQR_line_MHz": 27.8}, "Co2": {"Vzz_1e21_V_per_m2": -13.5, "asymmetry": 0.72, "Vzz_axis": "along c", "isotope": "59Co", "quadrupole_coupling_size_MHz": 137, "highest_NQR_line_MHz": 27.8}, "Co3": {"Vzz_1e21_V_per_m2": -10.1, "asymmetry": 0.11, "Vzz_axis": "along c", "isotope": "59Co", "quadrupole_coupling_size_MHz": 103, "highest_NQR_line_MHz": 22.0}, "O1": {"Vzz_1e21_V_per_m2": -11.9, "asymmetry": 0.06, "isotope": "17O", "quadrupole_coupling_size_MHz": 7.35, "highest_NQR_line_MHz": 2.2}, "O2": {"Vzz_1e21_V_per_m2": 7.64, "asymmetry": 0.95, "isotope": "17O", "quadrupole_coupling_size_MHz": 4.73, "highest_NQR_line_MHz": 1.26}, "O3": {"Vzz_1e21_V_per_m2": -12.1, "asymmetry": 0.24, "isotope": "17O", "quadrupole_coupling_size_MHz": 7.5, "highest_NQR_line_MHz": 2.23}, "F": {"Vzz_1e21_V_per_m2": 13.2, "asymmetry": 0.65}}}, "ground_state": {"method": "r²SCAN+U", "program": "dft", "energy_above_hull_meV_per_atom": 188, "magnetic_order": "antiferromagnetic", "kind_of_order_is_decided_in_this_method": false}, "notes_on_the_results": {"notes": ["By Löwdin's projections, Co1's d orbitals hold 7.10 electrons, and dxy + dx²−y² − (dxz + dyz)/2 − dz² is −0.64, with z along the axis of Vzz; Co2's d orbitals hold 7.09 electrons, and dxy + dx²−y² − (dxz + dyz)/2 − dz² is −0.53, with z along the axis of Vzz; Co3's d orbitals hold 7.09 electrons, and dxy + dx²−y² − (dxz + dyz)/2 − dz² is −0.21, with z along the axis of Vzz. These counts move charge from anions to cations, so they compare only between sites with like neighbours, and to about 0.03 electron. A positive imbalance makes Vzz more positive, but uneven p orbitals, which aren't counted, often outweigh it.", "At O1, O2, O3 and F, a coarser mesh of k-points may change the gradient by up to a quarter, or by 0.04 × 10²¹ V/m² where it is small.", "Where the asymmetry is near 1, Vzz's sign and axis say little.", "The remaining notes are on the crystal's structure and ground state.", "Another structure of this formula, one from the Materials Project in space group C2/m, lies 18 meV per atom below the crystal.", "The magnetic order is undecided, since the lowest states are too close to rank with confidence.", "The electrons with a U may settle in several states, and this is the lowest that a search found in this cell.", "The crystal comes out as a metal with its U, which suits insulators: a U favours moments, and an order of charges or orbitals that would open a gap can be missed."]}, "run_times": {"this_property": ["r²SCAN+U single point with electric field gradients, 2 runs (48 atoms, spin-polarised): 3.7 min (144 k-points) and 3.8 min (216 k-points) on 16 vCPUs (Intel Xeon).", "r²SCAN+U single point (48 atoms, 216 k-points, spin-polarised): 7.4 min on 16 vCPUs (Intel Xeon).", "Together these used 4.0 vCPU-hours."]}}